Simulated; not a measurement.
{"formula": "CoB", "space_group": "I4_1/amd", "property": "orbital make-up of the electronic states", "method": {"name": "r²SCAN, with Löwdin's projections of the states", "program": "our DFT code", "known_error": "In our tests on 61 crystals, our DFT code and VASP agreed within 0.05 eV on a centre and 1 point on a share nine times in ten, but another choice of orbitals often changes a share by 10 to 60% of itself, and typically moves a centre by 0.1 eV, or by 0.3 for an early metal's d and 0.7 for a metal's p."}, "notes": ["Our DFT code projects the states on free atoms' orbitals, made orthogonal by Löwdin's method, and our own script averages over energy, so counts and shares are approximate.", "A shell's centre is the mean energy of the middle 80% of its filled states, over all its element's atoms, and its marks are the means around their 10% and 90% points. Its count includes its share of the bonds, so a formally empty shell has one too.", "Energies are from the Fermi level, and states are counted down to −12 eV, or −17 for B 2p. A shell may have gaps between its marks, so its centre is a mean and needn't be a level. Weight in a distant band can pull a mark far out, and the centre too.", "Densities of states are of both spins, and are converged to about 5%, except beside narrow peaks and in dips. Those at the Fermi level are averaged over about 0.1 eV, so beside a steep edge they take in its tail.", "The rest of the states lies in shells that aren't named, such as most elements' outer s, or in no orbital, as between the atoms. Most metals' empty p shells aren't projected on, so their neighbours' counts and shares take in part of that weight.", "The remaining notes are on the crystal's structure and ground state.", "r²SCAN puts the magnetic metals Cr, Fe and Co too low in energy beside many of their compounds, so one that has been made can seem unstable, most of all where that element is among its competing phases."], "caution": "The crystal's structure or ground state is in some doubt; see the notes after the results.", "structure": {"origin_choice": 2, "cell": {"a": 2.933, "c": 14.265}, "sites": [["Co", "8e", 0, 0.25, 0.0698], ["B", "8e", 0, 0.25, 0.2135]], "relaxed_in": "r²SCAN", "starting_structure": "a guess, made by putting other elements into another crystal's structure, and relaxing or resizing it with learned potentials"}, "values": {"filled_shells": {"Co 3d": {"electrons_per_atom": 7.8, "centre_eV": -2.32, "lower_mark_eV": -5.3, "upper_mark_eV": -0.6}, "B 2p": {"electrons_per_atom": 2.7, "centre_eV": -5.64, "lower_mark_eV": -10.2, "upper_mark_eV": -2.5}}, "states_at_the_fermi_level_per_eV_per_atom": 0.38, "mean_states_per_eV_per_atom_in_ranges_from_the_fermi_level": {"−1.5 to 0 eV": 1.12, "−0.3 to 0 eV": 0.51, "0 to 0.3 eV": 0.36, "0 to 1.5 eV": 0.39}, "shares_at_the_fermi_level_percent": {"Co 3d": 81, "B 2p": 15, "the rest": 4}, "states_at_the_fermi_level_per_eV_per_atom_of_its_element": {"Co 3d": 0.61, "B 2p": 0.12}}, "ground_state": {"method": "r²SCAN", "program": "our DFT code", "energy_above_hull_meV_per_atom": 36, "magnetic_order": "ferromagnetic", "kind_of_order_is_decided_in_this_method": false}, "notes_on_the_results": {"notes": ["Within 1.5 eV of the Fermi level the density of states, per eV and atom and averaged over about 0.1 eV, is highest (1.70) at −0.70 eV. It stays above half of that from −1.63 to −0.43 eV, which reaches beyond those 1.5 eV. Within 1.5 eV of the Fermi level it is lowest (0.25) at +0.60 eV.", "The remaining notes are on the crystal's structure and ground state.", "The crystal lies 36 meV per atom above another structure of this formula, a measured one (COD 9008945) in space group Pnma.", "The magnetic order is undecided, since the lowest states are too close to rank with confidence. DFT often gives a metal weak moments that the real one lacks, so this one's may not be real."]}, "run_times": {"this_property": ["Our DFT code, r²SCAN single point with density of states (8 atoms, 12×12×12 k-mesh, 23×23×23 k-mesh for the density of states, spin-polarised): 38 s on 16 vCPUs (AMD EPYC)."]}}